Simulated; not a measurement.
{"formula": "GdFe3(BO3)4", "space_group": "P3_121", "property": "refractive index and optical absorption", "method": {"name": "r²SCAN+U by independent particles, moved to HSE06's gap, without excitons, local fields, phonons or spin–orbit coupling", "program": "dft", "known_error": "We have no test on magnets, and in our tests on 54 other crystals with direct gaps over 1.2 eV, it missed the refractive index measured below the gap by 3% on average."}, "notes": ["In a magnet one shift for all transitions is crude, and those within an ion's own shell, which colour many such crystals, are missing. r²SCAN+U misplaces the f levels of Gd, so the transitions from or to them are unreliable.", "The onsets share the error of HSE06's gap. In our tests on 44 magnetic insulators of 3d metals, HSE06 missed the measured gap, mostly an edge of absorption, by 0.7 eV on average, and was usually too wide.", "The remaining notes are on the crystal's structure and ground state.", "In our tests on oxides, the gap in r²SCAN with a U missed measured ones by 0.5 eV on average, and was about as often too wide as too narrow.", "r²SCAN+U can choose the wrong magnetic order, or give one to a crystal that really has none."], "structure": {"cell": {"a": 9.562, "c": 7.599}, "sites": [["Gd", "3a", 0.3339, 0, "1/3"], ["Fe", "3a", 0.8837, 0, "1/3"], ["Fe", "6c", 0.2122, 0.6637, 0.9897], ["B", "3b", 0.3318, 0, "5/6"], ["B", "3b", 0.7784, 0, "5/6"], ["B", "6c", 0.1236, 0.6749, 0.4868], ["O", "3b", 0.1879, 0, "5/6"], ["O", "3b", 0.922, 0, "5/6"], ["O", "6c", 0.0101, 0.535, 0.8532], ["O", "6c", 0.1207, 0.8151, 0.5133], ["O", "6c", 0.1448, 0.4748, 0.1584], ["O", "6c", 0.1462, 0.7846, 0.147], ["O", "6c", 0.2745, 0.6921, 0.4642]], "relaxed_in": "r²SCAN+U (U = 2.5 eV on Fe)", "starting_structure": "a measured one from the Crystallography Open Database"}, "values": {"refractive_index_at_long_wavelengths": 1.94, "electronic_permittivity": 3.75, "refractive_index_at_589_nm": 1.99, "refractive_index_at_589_nm_by_polarisation": {"across c": 2.02, "along c": 1.93}, "birefringence_at_long_wavelengths": 0.081, "birefringence_at_589_nm": 0.09, "abbe_number": 23, "onset_of_direct_absorption_at_1_per_μm_eV": 3.86, "onset_above_band_gap_eV": 0.1, "onset_of_direct_absorption_at_10_per_μm_eV": 4.15, "direct_absorption_at_589_nm_per_μm": 0, "efficiency_of_an_ideal_solar_cell_0.5_μm_thick_by_direct_absorption_percent": 0.2}, "ground_state": {"method": "r²SCAN+U", "program": "dft", "energy_above_hull_meV_per_atom": 9, "magnetic_order": "antiferromagnetic"}, "notes_on_the_results": {"notes": ["Every transition is moved up by 1.08 eV, which makes the least direct gap 3.77 eV, as in HSE06. That is also its band gap, to within 0.02 eV.", "The transition across r²SCAN+U's least direct gap is forbidden or nearly so: its Kane energy 2|p|²/m is under 0.01 eV. The first transition at that point whose mean Kane energy is 1 eV or more lies 1.48 eV higher.", "The polarisations' onsets lie close together: their spread, from where one reaches 1 per μm to where all do, is 0.05 eV.", "Up to 11 eV, the mean ε₂, smoothed by 0.1 eV, has a peak of 3.3 at 5.1 eV."]}, "run_times": {"this_property": ["HSE06 single point with band energies (120 atoms, 9 k-points, bands at 2 k-points, spin-polarised): 4.2 min on 32 vCPUs (AMD EPYC).", "r²SCAN+U single point with independent-particle optics (120 atoms, 36 k-points, 902 bands, k·p interpolation between the k-points, spin-polarised): 17 min on 16 vCPUs (Intel Xeon).", "r²SCAN+U single point with independent-particle optics (120 atoms, 36 k-points, 1 k-point for the optics, 329 empty bands, spin-polarised): 17 min on 16 vCPUs (Intel Xeon).", "Together these used 11 vCPU-hours."]}}